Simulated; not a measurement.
{"formula": "Eu3InO", "space_group": "Pm-3m", "property": "magnetic ordering temperature, exchange couplings and magnons", "method": {"name": "r²SCAN+U (U = 5.4 eV on Eu) linear response, with a classical Monte Carlo", "program": "The DFT code and UppASD 6.0.2"}, "notes": ["These values belong to the calculated collinear order, which may well not be the real one, and another order would have others.", "The spins are turned slightly, with all the electrons free to relax, and the energy is mapped on E = −Σ J e·e over pairs of unit vectors, so a positive J favours parallel spins.", "The Curie–Weiss temperature is much rougher than an ordering temperature, and can have the wrong sign where couplings compete.", "A coupling's neighbours are the number of such pairs that an atom of its first site has, on average.", "The remaining notes are on the crystal's structure and ground state.", "r²SCAN puts Eu's filled 4f levels too high, which narrows the gap of a compound of divalent Eu or closes it, and its volume can be 5% too small. It also binds trivalent Eu too weakly, by about 0.6 eV for each Eu atom beyond its usual error, in our test against measurement."], "caution": "Some of these results are doubtful; see the notes after them.", "structure": {"cell": {"a": 4.996}, "sites": [["Eu", "3c", 0, 0.5, 0.5], ["In", "1a", 0, 0, 0], ["O", "1b", 0.5, 0.5, 0.5]], "relaxed_in": "r²SCAN+rVV10", "starting_structure": "a calculated one from the Materials Project"}, "values": {"curie_temperature_K": 95, "mean_field_temperature_K": 143, "curie_weiss_temperature_K": 143, "model_keeps_the_order": true, "magnon_bandwidth_meV": 20, "mean_spins_with_what_they_induce_μB": {"Eu": 7.33}, "chief_couplings": [{"pair": "Eu–Eu", "distance_Å": 3.53, "neighbours": 8, "J_meV": 6.23}, {"pair": "Eu–Eu", "distance_Å": 5.0, "neighbours": 4, "J_meV": -2.71}, {"pair": "Eu–Eu", "distance_Å": 5.0, "neighbours": 2, "J_meV": 0.46}, {"pair": "Eu–Eu", "distance_Å": 6.12, "neighbours": 16, "J_meV": -0.43}, {"pair": "Eu–Eu", "distance_Å": 7.07, "neighbours": 4, "J_meV": -1.48}, {"pair": "Eu–Eu", "distance_Å": 7.07, "neighbours": 8, "J_meV": -0.25}, {"pair": "Eu–Eu", "distance_Å": 7.9, "neighbours": 16, "J_meV": -0.19}, {"pair": "Eu–Eu", "distance_Å": 8.65, "neighbours": 8, "J_meV": 0.33}, {"pair": "Eu–Eu", "distance_Å": 9.35, "neighbours": 32, "J_meV": 0.14}]}, "ground_state": {"method": "r²SCAN+rVV10", "program": "dft", "energy_above_hull_meV_per_atom": 0, "magnetic_order": "ferromagnetic", "kind_of_order_is_decided_in_this_method": false}, "notes_on_the_results": {"notes": ["Europium's couplings are weak, so they can be sensitive to the PAW data, to the U, and to the orbitals on which that acts, which here are orthogonalised pseudo-atomic ones.", "In this calculation it is a metal. The moment on In (0.31 μB) counts as induced, and not as a spin. Induced moments are by Hirshfeld's partitioning.", "All of one atom's couplings add up to: Eu +37.0 meV. The model fades them out between 12 and 24 Å, and each sum is of the faded ones, though the chief couplings are given whole. Couplings that aren't listed change these sums markedly.", "In the model this order is stable against every small turn, so no spiral, canting or other order lies lower.", "The order's stiffness depends on distant couplings, which fade out of the model between 12 and 24 Å, so the Monte Carlo's figure is rough. Couplings that oppose this order cancel 45% of those that favour it. The Monte Carlo's figure is sensitive to errors in that share.", "The magnons are from linear spin-wave theory without anisotropy, and the stiffness D of ħω = Dq² is 79 meV Å². That is an exchange stiffness A of 5.6 pJ/m. But the long waves depend too much on distant couplings for that to be given as a value. The higher magnons would be broadened by the electrons' spin flips.", "The response is on a k-mesh of 686 points, with a smearing of 0.1 eV.", "A metal's distant couplings converge slowly. In our test on 142 metals of up to 16 atoms, by the force theorem, a k-mesh 1.5 times as fine, with the couplings faded out by 36 Å, changed the mean-field temperature by a median 1%. It changed those stiffnesses and magnon speeds that we would give as values by a median 3%, and one in ten by over 14%, and it reversed the order's stability against small turns in 9 of the metals.", "The remaining notes are on the crystal's structure and ground state.", "The magnetic order is undecided, since the lowest states are too close to rank with confidence.", "r²SCAN+rVV10 can choose the wrong magnetic order in a metal."]}, "run_times": {"this_property": ["r²SCAN+U single point (5 atoms, 128 k-points, spin-polarised, light settings): 10 s on 4 vCPUs (AMD EPYC).", "r²SCAN+U single point with exchange couplings (5 atoms, 686 k-points, spin-polarised): 9.0 min on 8 vCPUs (Intel Xeon).", "UppASD, classical Heisenberg Monte Carlo temperature scan with the model's ground state and spin waves (3 spins and 2,094 couplings per cell, supercells of some thousands of spins): 5.0 min on 4 vCPUs (AMD EPYC).", "Together these used 92 vCPU-minutes."]}}